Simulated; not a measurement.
{"formula": "Rh", "space_group": "Fm-3m", "property": "relaxed structure and ground state", "method": {"name": "rVV10", "program": "VASP 6.6.1", "in_general": "The crystal is relaxed with density functional theory in VASP, a plane-wave PAW code, using rVV10, a nonlocal van der Waals functional, with spin. DFT starts from a learned potential's guess (PET-MAD or PET-OMat) where that lies near the starting structure, and from the starting structure too where the guess goes far. A few collinear magnetic orders are tried wherever a moment survives, and the relaxation keeps the starting symmetry unless such an order lowers it. All this is at 0 K, for perfectly ordered crystals, without zero-point energy, spin–orbit coupling or a Hubbard U. VASP gives the energies, forces and stresses, and our own optimiser moves the atoms and the cell, with the stress corrected for the finite cutoff."}, "structure": {"cell": {"a": 3.867}, "sites": [["Rh", "4a", 0, 0, 0]], "relaxed_in": "rVV10", "starting_structure": "a measured one from the Crystallography Open Database", "before_relaxation": {"space_group": "Fm-3m", "cell": {"a": 3.803}, "sites": [["Rh", "4a", 0, 0, 0]]}}, "values": {"volume_Å3_per_atom": 14.46, "density_g_per_cm3": 11.82, "formation_energy_eV_per_atom": 0.0, "band_gap_eV": 0.0, "magnetic_order": "none"}, "measured": ["Measured at an unlisted temperature: a = 3.803 Å (Wyckoff, Crystal Structures, volume 1, 1963; COD 9008482). The relaxed volume is 5.1% larger."], "notes_on_the_results": {"notes": ["Relaxed Rh: space group Fm-3m, 1 atom in the primitive cell, 14.46 Å³ per atom, 11.82 g/cm³", "Neighbours: Rh has 12 Rh at 2.73 Å [cuboctahedron].", "Formation energy: 0.000 eV per atom, from fcc Rh (space group Fm-3m).", "Magnetism: no moments. No lower state came from starting with parallel or opposed spins.", "Band gap (rVV10): none, so it is a metal. The density of states at the Fermi level, averaged over about 0.1 eV, is 1.39 per eV per atom."]}, "run_times": {"this_calculation": ["VASP, rVV10 single point, 5 runs (light settings): from 10 s (1 atom, 14×14×14 k-mesh) to 41 s (2 atoms, 1,372 k-points, spin-polarised) on 16 vCPUs, summing to 1.9 min.", "The learned potential PET-OMat, finite-difference Hessian to precondition DFT's relaxation, 2 runs (1 atom): 12 to 13 s each on 4 vCPUs (Intel Xeon).", "VASP, rVV10 relaxation, 2 runs (1 atom, 3 steps): 33 s (15×15×15 k-mesh) and 38 s (19×19×19 k-mesh) on 16 vCPUs (AMD EPYC).", "VASP, rVV10 single point with band energies (1 atom, 14×14×14 k-mesh, bands at 232 k-points): 19 s on 16 vCPUs (AMD EPYC).", "Together these used 56 vCPU-minutes."]}}